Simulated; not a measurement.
{"formula": "BaHfSeS2", "space_group": "P4/mmm", "property": "infrared spectrum", "method": {"name": "r²SCAN+rVV10, from the harmonic vibrations at Γ and the Born charges, with the response to a field in r²SCAN", "program": "dft", "known_error": "In our tests of r²SCAN on 200 measured infrared and Raman lines of 41 crystals, half of the frequencies were within 1.6% and nine in ten within 7%, soft ones worst, but no intensity was compared with a measurement."}, "notes": ["By symmetry, the optical modes are 3A2u + 4Eu, seen in infrared spectra alone; and B2u, seen in neither.", "Only a few kinds of bond are examined in naming a mode's motion, so it may also stretch others.", "The lines are at their harmonic, transverse frequencies, and a negative one is imaginary. Stability away from Γ wasn't calculated. Intensities are areas, averaged over directions and for a mole of the formula as it's written. A relative one has the largest as 100, and is null where symmetry forbids the line. Brackets give the direction of the field that is absorbed. Only the main shares of the kinetic energy are given.", "The values leave out spin–orbit coupling.", "The remaining notes are on the crystal's structure and ground state.", "With spin–orbit coupling a gap in r²SCAN+rVV10 is usually too narrow, so it needn't be nearer the real one than the gap without."], "caution": "Some of these results are doubtful; see the notes after them.", "values": {"infrared_active_lines": 7, "strongest_line_cm-1": 333, "its_intensity_km_per_mol": 2260, "total_intensity_km_per_mol": 4901, "highest_polar_longitudinal_frequency_cm-1": 421, "lines": [{"frequency_cm-1": -6, "symmetry": "A2u (∥ c)", "relative_intensity": 12, "raman_active": false, "kinetic_energy": "Ba 64%, S 21%"}, {"frequency_cm-1": 40, "symmetry": "Eu (⊥ c)", "relative_intensity": 3, "raman_active": false, "kinetic_energy": "Hf 45%, Ba 30%, Se 21%"}, {"frequency_cm-1": 55, "symmetry": "Eu (⊥ c)", "relative_intensity": 66, "raman_active": false, "kinetic_energy": "S 60%, Ba 17%"}, {"frequency_cm-1": 65, "symmetry": "B2u", "relative_intensity": null, "raman_active": false, "kinetic_energy": "S 100%"}, {"frequency_cm-1": 72, "symmetry": "A2u (∥ c)", "relative_intensity": 28, "raman_active": false, "kinetic_energy": "Hf 49%, S 43%", "motion": "stretches Hf–Se"}, {"frequency_cm-1": 80, "symmetry": "Eu (⊥ c)", "relative_intensity": 0, "raman_active": false, "kinetic_energy": "Se 46%, S 27%, Ba 23%"}, {"frequency_cm-1": 238, "symmetry": "A2u (∥ c)", "relative_intensity": 8, "raman_active": false, "kinetic_energy": "Se 71%, S 22%", "motion": "stretches Hf–Se"}, {"frequency_cm-1": 333, "symmetry": "Eu (⊥ c)", "relative_intensity": 100, "raman_active": false, "kinetic_energy": "S 95%", "motion": "stretches Hf–S"}]}, "structure": {"cell": {"a": 4.964, "c": 5.233}, "sites": [["Ba", "1a", 0, 0, 0], ["Hf", "1d", 0.5, 0.5, 0.5], ["Se", "1c", 0.5, 0.5, 0], ["S", "2e", 0, 0.5, 0.5]], "relaxed_in": "r²SCAN+rVV10", "starting_structure": "a calculated one from the Alexandria database"}, "ground_state": {"method": "r²SCAN+rVV10", "program": "dft", "energy_above_hull_meV_per_atom": 58, "magnetic_order": "none"}, "notes_on_the_results": {"notes": ["The Born charges, as means over directions and each element's atoms, are 2.91 for Ba, 7.76 for Hf, −3.39 for Se and −3.64 for S. A line's dipole needn't follow from the mean Born charges, since their principal values run from −5.73 to −2.22 for Se and from −6.57 to −2.08 for S.", "The lowest vibration at Γ, at 6i cm⁻¹, is too near zero to tell whether the crystal would distort.", "The remaining notes are on the crystal's structure and ground state.", "At its size, the gap in r²SCAN+rVV10 is typically 20 to 40% too narrow, by our tests, and can be under half the real one."]}, "run_times": {"this_property": ["r²SCAN+rVV10 finite-difference Γ-point phonons with their ground state, 2 runs (5 atoms): 17 s (192 k-points) and 76 s (686 k-points) on 16 vCPUs.", "r²SCAN DFPT permittivity and Born charges with their ground state (5 atoms, 192 k-points, 1,584-point k-mesh for the density and further k-points of its own for the field's response): 2.8 min on 4 vCPUs (Intel Xeon).", "Together these used 36 vCPU-minutes."]}}